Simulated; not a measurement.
{"formula": "Y2ZnS4", "space_group": "Pnma", "property": "surface energy and band edges", "of": {"face": "(1 1 0)", "termination": "2 S, with ZnS2 at 0.18 Å beneath it as cut"}, "method": {"name": "r²SCAN on a slab, with HSE06 for the band edges that are marked so", "program": "dft", "known_error": "In our tests on ten faces, ionisation energies were on average 0.4 eV off in HSE06 and 0.8 in r²SCAN, and up to 1.1 and 1.7 too low (MgO), and seven faces' affinities 0.3 and 0.4 eV off on average, and up to 0.9 and 1.2; the surface energy is untested."}, "notes": ["The band edges are the crystal's own, and leave out the face's states in the gap.", "The cut breaks 8.1 Y–S (2.72 to 2.78 Å) and 4.1 Zn–S (2.36 to 2.38 Å) bonds per nm², for the two new faces together.", "The slab is bare and stoichiometric. A learned potential (PET-OMat) chose its cut and starting positions, from which r²SCAN relaxed it, with its middle held. A reconstruction may have been missed.", "The remaining notes are on the crystal's structure and ground state.", "The gap in r²SCAN is typically 20 to 30% too narrow, by our tests."], "caution": "Some of these results are doubtful; see the notes after them.", "structure": {"cell": {"a": 13.518, "b": 7.892, "c": 6.306}, "sites": [["Y", "4a", 0, 0, 0], ["Y", "4c", 0.2336, 0.25, 0.4947], ["Zn", "4c", 0.4081, 0.25, 0.912], ["S", "4c", 0.0687, 0.25, 0.7414], ["S", "4c", 0.4096, 0.25, 0.2738], ["S", "8d", 0.1679, 0.5158, 0.2463]], "relaxed_in": "r²SCAN", "starting_structure": "a calculated one from the Materials Project", "slab": {"atoms": 84, "thickness_A": 20.4, "surface_cell": {"a": 6.31, "b": 15.65, "gamma": 90.0}}}, "values": {"surface_energy_J_per_m2": 0.78, "ionisation_energy_eV": 6.66, "electron_affinity_eV": 3.89, "ionisation_energy_hse06_eV": 7.06, "electron_affinity_hse06_eV": 3.68, "gap_at_face_eV": 2.39, "filled_surface_states_above_valence_top_eV": 0.38, "tensile_surface_stress_averaged_over_directions_N_per_m": 0.5, "outer_atoms_move_out_from_slab_middle_A": {"S": {"least": -0.39, "greatest": -0.05}}}, "ground_state": {"method": "r²SCAN", "program": "dft", "energy_above_hull_meV_per_atom": 17, "magnetic_order": "none"}, "notes_on_the_results": {"notes": ["Relaxing forms new Zn–S bonds of 2.32 Å in place of severed ones.", "It moves Zn atoms by up to 1.5 Å, so the values are of a face that has rearranged, and may no longer end as it was cut.", "The remaining notes are on the crystal's structure and ground state.", "Learned potentials relaxed some other structures of this formula and put them higher, and DFT didn't calculate them, so one may still be lower."]}, "run_times": {"this_property": ["The learned potential PET-OMat, first guess at the structure, which DFT may not use (28 atoms): 9 s on 4 vCPUs (Intel Xeon).", "The learned potential PET-OMat, screening and relaxations of candidate slabs, 4 runs (at most 128 atoms): from 71 s (1 face) to 13 min (13 faces) on 16 vCPUs, summing to 17 min.", "r²SCAN relaxation in a fixed cell, 8 runs (cell with vacuum): from 25 s (28 atoms, 9 k-points, 5 steps) to 2.5 min (168 atoms, 4 k-points, 6 steps) on 16 vCPUs, summing to 9.1 min.", "r²SCAN single point, 9 runs (cell with vacuum): from 18 s (56 atoms, 12 k-points) to 2.1 min (168 atoms, 4 k-points) on 16 vCPUs, summing to 8.1 min.", "r²SCAN single point, 5 runs: from 32 s (28 atoms, 24 k-points) to 71 s (28 atoms, 12 k-points, cell with vacuum) on 4 vCPUs (Intel Xeon), summing to 3.6 min.", "r²SCAN single point (28 atoms, 32 k-points): 33 s on 4 vCPUs (Intel Xeon 6975P-C).", "r²SCAN single point with band energies, 4 runs (cell with vacuum): from 2.0 min (56 atoms, 12 k-points, bands at 16 k-points) to 9.7 min (168 atoms, 4 k-points, bands at 14 k-points) on 16 vCPUs (Intel Xeon), summing to 23 min.", "r²SCAN single point with band energies (28 atoms, 18 k-points, bands at 1 k-point): 31 s on 4 vCPUs (Intel Xeon).", "HSE06 single point (28 atoms, 18 k-points): 22 s on 32 vCPUs (AMD EPYC).", "HSE06 single point, 4 runs (cell with vacuum): from 49 s (56 atoms, 2 k-points) to 3.3 min (112 atoms, 1 k-point) on 16 vCPUs (Intel Xeon), summing to 8.5 min.", "Together these used 18 vCPU-hours.", "These runs were for 4 cuts of its faces together."]}}